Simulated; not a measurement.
{"material": "KTa₀.₂₅Nb₀.₇₅O₃/LaScO₃ on KTa₀.₂₅Nb₀.₇₅O₃(001)", "family": "junctions of perovskite oxides", "design": {"substrate": "KTa0.25Nb0.75O3", "face": "001", "first": "KTa0.25Nb0.75O3", "second": "LaScO3"}, "junction": "KTa₀.₂₅Nb₀.₇₅O₃/LaScO₃ on KTa₀.₂₅Nb₀.₇₅O₃(001)", "structure": "perovskite", "substrate": "KTa₀.₂₅Nb₀.₇₅O₃", "face": "(001)", "method": {"program": "dft", "version": "0.2.0 for most permittivities and relaxations of superlattices", "settings": "PAW at 520 eV. Each layer is relaxed in r²SCAN as a strained bulk crystal. Its band edges are those of a dielectric-dependent hybrid, which is PBE0 with its share of exact exchange set once to the inverse of the layer's electronic permittivity in r²SCAN. r²SCAN adds the shifts from a finer k-mesh and from spin–orbit coupling. The potentials at the atoms of an r²SCAN superlattice line up the two layers, whose middles are held while the interfaces relax, and the barriers are the mean of its two interfaces'."}, "check_against_measurements": {"summary": "The barrier for holes was compared with five measured junctions (Schafranek et al., 2011; Treske et al., 2015; Baniecki et al., 2017; Kim et al., 2019; Hoffmann et al., 2026), which are too few for a verdict. Two of the five are photoemission values that their authors think 0.3 and 0.4 eV too small, and two more junctions were left out since laboratories disagree. Its mean error was 0.58 eV in a value, more than the measured values' mean size of 0.34 eV, and 0.43 eV in a change between two junctions, which beats predicting no change (0.73 eV) only through one of the five. Two barriers calculated as 1.1 eV were measured as 0.16 and 0.30 eV, and one calculated as −0.54 eV as 0.15 eV. HSE06, which hadn't been chosen beforehand, did better on the same five, with 0.37 eV in a value and 0.16 eV in a change. The barrier for electrons did worse than predicting no change, with a mean error of 1.2 eV on six junctions, whose values were derived from valence offsets and gaps, or from tunnelling fits that their authors call underestimates (Kim et al., 2017 and 2019; Cho et al., 2021). Alloys and the gaps are unchecked.", "properties": {"barrier for holes": {"bar": "missed, with too few cases, an error in a change of 0.43 eV, against a bar of 0.35 and 0.73 for predicting no change, and an error in a value of 0.58 eV, against a bar of 0.17", "least_change_taken_as_resolved": "0.75 eV"}}, "failed": {"barrier for electrons": "an error in a change of 0.83 eV, against a bar of 0.13 and 0.27 for predicting no change"}}, "warnings": "An alloy is one small ordered cell, the interfaces are undoped, and the atoms don't vibrate. Whether a layer could be grown, or would relax its strain, separate or take another structure, is untested. Each bulk layer keeps a centre of inversion, so a ferroelectric is calculated unpolarised. The superlattice's free planes can polarise. In five junctions with a titanate, barring their moves in the plane changed the r²SCAN line-up by up to 0.05 eV. Relaxed in the DFT code's r²SCAN, eleven alloys' lattice constants lay from 0.1% below to 0.8% above the interpolated ones, so an alloy's strains can be out by that much. Two B cations in equal amounts are in rock-salt order, whose gap may be far from a random alloy's. The layers share an AO plane at one interface and a BO₂ plane at the other, and the barriers are the mean of the two. Those planes leave no charge even where the cations' valences differ, so any electron gas is left out.", "definitions": "The barrier for electrons is the second layer's conduction edge less the first's, and that for holes is the first's valence edge less the second's. Of the four methods, the last is the result, and the only one that the check against measurements speaks of. The substrate only sets the lattice in the plane. Strain is positive under tension, against a lattice that in an alloy is interpolated linearly between calculated ones.", "barriers_from_the_first_layer_into_the_second_eV": {"r²SCAN": {"electrons": 2.611, "holes": -0.127}, "HSE06": {"electrons": 3.055, "holes": -0.124}, "dielectric-dependent hybrid": {"electrons": 3.082, "holes": 0.074}, "that hybrid with spin–orbit coupling": {"electrons": 3.108, "holes": 0.071}}, "calculated_alignment": "between straddling and staggered, as one barrier is under 0.1 eV", "layers": [{"material": "KTa₀.₂₅Nb₀.₇₅O₃", "is_an_ordered_model_of_an_alloy": true, "strains_along_the_cell_vectors_in_the_plane_percent": [0.0, 0.0], "principal_strains_in_the_plane_percent": [0.0, 0.0], "strain_along_the_growth_percent": 0.01, "mean_bonds_A": {"Ta–O": 1.996, "Nb–O": 1.998}, "mean_B_O_B_angles_degrees": {"in the plane": 180.0, "across the plane": 180.0}, "electronic_permittivity_r2scan": 5.52, "share_of_exact_exchange": 0.181, "orbitals_of_the_edges_r2scan": {"valence": {"O 2p": 1.0}, "conduction": {"Ta 5d": 0.015, "Nb 4d": 0.985}}, "gap_eV": {"r²SCAN": 1.993, "HSE06": 2.881, "dielectric-dependent hybrid": 3.043, "that hybrid with spin–orbit coupling": 3.019}, "structure_before_relaxing_A": {"symbols": ["O", "O", "O", "O", "O", "O", "O", "O", "O", "O", "O", "O", "Ta", "Nb", "Nb", "Nb", "K", "K", "K", "K"], "cell": [[5.649, 0.0, 0.0], [0.0, 5.649, 0.0], [0.0, 0.0, 7.989]], "positions": [[1.271025, 1.553475, -0.199722], [4.095525, 1.271025, 0.199722], [1.553475, 4.377975, -0.199722], [4.377975, 4.095525, 0.199722], [0.282454, 0.0, 1.99725], [2.542046, 2.8245, 1.99725], [1.271025, 1.553475, 4.194222], [4.095525, 1.271025, 3.794778], [1.553475, 4.377975, 4.194222], [4.377975, 4.095525, 3.794778], [-0.282454, 0.0, 5.99175], [3.106954, 2.8245, 5.99175], [0.0, 0.0, 0.0], [2.8245, 2.8245, 0.0], [0.0, 0.0, 3.9945], [2.8245, 2.8245, 3.9945], [2.8245, 0.0, 1.99725], [0.0, 2.8245, 1.99725], [2.8245, 0.0, 5.99175], [0.0, 2.8245, 5.99175]]}, "structure_after_relaxing_A": {"symbols": ["O", "O", "O", "O", "O", "O", "O", "O", "O", "O", "O", "O", "Ta", "Nb", "Nb", "Nb", "K", "K", "K", "K"], "cell": [[5.649, 0.0, 0.0], [0.0, 5.649, 0.0], [1.2e-05, -1e-05, 7.989655]], "positions": [[1.411068, 1.411091, 7.989617], [4.237901, 1.411053, 4.5e-05], [1.411111, 4.237938, 7.98961], [4.237943, 4.2379, 3.8e-05], [0.0001, -1.1e-05, 1.995743], [2.8244, 2.824479, 1.997378], [1.412139, 1.412164, 3.994866], [4.236888, 1.412089, 3.99478], [1.412124, 4.236901, 3.994875], [4.236873, 4.236826, 3.994789], [5.648912, 1e-06, 5.993912], [2.824612, 2.824512, 5.992277], [0.0, 0.0, -0.0], [2.8245, 2.8245, -0.0], [6e-06, -5e-06, 3.994828], [2.824506, 2.824495, 3.994828], [2.824536, -2.1e-05, 2.000396], [-2.4e-05, 2.824503, 2.000388], [2.824476, 1.1e-05, 5.989259], [3.6e-05, 2.824488, 5.989267]]}}, {"material": "LaScO₃", "is_an_ordered_model_of_an_alloy": false, "strains_along_the_cell_vectors_in_the_plane_percent": [-1.47, -1.47], "principal_strains_in_the_plane_percent": [-1.47, -1.47], "strain_along_the_growth_percent": 1.14, "mean_bonds_A": {"Sc–O": 2.091}, "mean_B_O_B_angles_degrees": {"in the plane": 148.7, "across the plane": 149.5}, "electronic_permittivity_r2scan": 4.65, "share_of_exact_exchange": 0.215, "orbitals_of_the_edges_r2scan": {"valence": {"O 2p": 0.959, "La 5p": 0.011, "La 5d": 0.019, "La 4f": 0.006}, "conduction": {"O 2p": 0.025, "Sc 3d": 0.631, "La 5d": 0.107, "La 4f": 0.236}}, "gap_eV": {"r²SCAN": 4.477, "HSE06": 5.812, "dielectric-dependent hybrid": 6.199, "that hybrid with spin–orbit coupling": 6.198}, "structure_before_relaxing_A": {"symbols": ["O", "O", "O", "O", "O", "O", "O", "O", "O", "O", "O", "O", "Sc", "Sc", "Sc", "Sc", "La", "La", "La", "La"], "cell": [[5.649, 0.0, 0.0], [0.0, 5.649, 0.0], [0.0, 0.0, 8.179116]], "positions": [[1.271025, 1.553475, -0.204495], [4.095525, 1.271025, 0.204495], [1.553475, 4.377975, -0.204495], [4.377975, 4.095525, 0.204495], [0.282426, 0.0, 2.044779], [2.542074, 2.8245, 2.044779], [1.271025, 1.553475, 4.294053], [4.095525, 1.271025, 3.885063], [1.553475, 4.377975, 4.294053], [4.377975, 4.095525, 3.885063], [-0.282426, 0.0, 6.134337], [3.106926, 2.8245, 6.134337], [0.0, 0.0, 0.0], [2.8245, 2.8245, 0.0], [0.0, 0.0, 4.089558], [2.8245, 2.8245, 4.089558], [2.8245, 0.0, 2.044779], [0.0, 2.8245, 2.044779], [2.8245, 0.0, 6.134337], [0.0, 2.8245, 6.134337]]}, "structure_after_relaxing_A": {"symbols": ["O", "O", "O", "O", "O", "O", "O", "O", "O", "O", "O", "O", "Sc", "Sc", "Sc", "Sc", "La", "La", "La", "La"], "cell": [[5.649, 0.0, 0.0], [0.0, 5.649, 0.0], [0.0, 0.0, 8.199076]], "positions": [[1.157108, 1.671468, 7.773316], [3.981608, 1.153032, 0.42576], [1.667392, 4.495968, 7.773316], [4.491892, 3.977532, 0.42576], [0.536631, 0.153287, 2.049769], [2.287869, 2.977787, 2.049769], [1.157108, 1.671468, 4.525299], [3.981608, 1.153032, 3.673778], [1.667392, 4.495968, 4.525299], [4.491892, 3.977532, 3.673778], [5.112369, -0.153287, 6.149307], [3.361131, 2.671213, 6.149307], [0.0, 0.0, -0.0], [2.8245, 2.8245, -0.0], [0.0, -0.0, 4.099538], [2.8245, 2.8245, 4.099538], [2.884002, -0.21739, 2.049769], [-0.059502, 2.60711, 2.049769], [2.764998, 0.21739, 6.149307], [0.059502, 3.04189, 6.149307]]}}], "superlattice": {"thicknesses_A": {"KTa₀.₂₅Nb₀.₇₅O₃": 22.0, "LaScO₃": 26.6}, "atoms_held": [1, 3, 6, 8, 11, 14, 17, 20, 23, 26, 29, 31, 34, 36, 39, 42, 45, 48, 51, 53, 56, 59, 63, 66, 70, 73, 76, 79, 82, 85, 89, 92, 95, 98, 102, 105, 108, 111, 115, 118], "structure_before_relaxing_A": {"symbols": ["O", "O", "O", "O", "O", "O", "O", "O", "O", "O", "O", "O", "O", "O", "O", "O", "O", "O", "O", "O", "O", "O", "O", "O", "O", "O", "O", "O", "O", "O", "O", "O", "O", "Ta", "Ta", "Ta", "Nb", "Nb", "Nb", "Nb", "Nb", "Nb", "Nb", "Nb", "K", "K", "K", "K", "K", "K", "K", "K", "K", "K", "K", "O", "O", "O", "O", "O", "O", "O", "O", "O", "O", "O", "O", "O", "O", "O", "O", "O", "O", "O", "O", "O", "O", "O", "O", "O", "O", "O", "O", "O", "O", "O", "O", "O", "O", "O", "O", "O", "O", "O", "Sc", "Sc", "Sc", "Sc", "Sc", "Sc", "Sc", "Sc", "Sc", "Sc", "Sc", "Sc", "Sc", "La", "La", "La", "La", "La", "La", "La", "La", "La", "La", "La", "La", "La"], "cell": [[5.649, 0.0, 0.0], [0.0, 5.649, 0.0], [3.3e-05, -2.8e-05, 48.618548]], "positions": [[1.411089, 1.411073, 48.61851], [1.411068, 1.411091, 7.989617], [1.41108, 1.411081, 15.979272], [4.237913, 1.411043, 7.9897], [4.237925, 1.411033, 15.979355], [1.411132, 4.23792, 48.618503], [1.411111, 4.237938, 7.98961], [1.411123, 4.237928, 15.979265], [4.237955, 4.23789, 7.989693], [4.237967, 4.23788, 15.979348], [0.0001, 5.648989, 1.995743], [0.000112, 5.648979, 9.985398], [0.000124, 5.648969, 17.975053], [2.8244, 2.824479, 1.997378], [2.824412, 2.824469, 9.987033], [2.824424, 2.824459, 17.976688], [1.412139, 1.412164, 3.994866], [1.412151, 1.412154, 11.984521], [1.412163, 1.412144, 19.974176], [4.236888, 1.412089, 3.99478], [4.2369, 1.412079, 11.984435], [4.236912, 1.412069, 19.97409], [1.412124, 4.236901, 3.994875], [1.412136, 4.236891, 11.98453], [1.412148, 4.236881, 19.974185], [4.236873, 4.236826, 3.994789], [4.236885, 4.236816, 11.984444], [4.236897, 4.236806, 19.974099], [5.648912, 1e-06, 5.993912], [5.648924, 5.648991, 13.983567], [2.824612, 2.824512, 5.992277], [2.824624, 2.824502, 13.981932], [2.824636, 2.824492, 21.971587], [0.0, -0.0, -0.0], [1.2e-05, 5.64899, 7.989655], [2.4e-05, 5.64898, 15.97931], [2.824512, 2.82449, 7.989655], [2.824524, 2.82448, 15.97931], [6e-06, 5.648995, 3.994828], [1.8e-05, 5.648985, 11.984483], [3e-05, 5.648975, 19.974138], [2.824506, 2.824495, 3.994828], [2.824518, 2.824485, 11.984483], [2.82453, 2.824475, 19.974138], [2.824536, 5.648979, 2.000396], [2.824548, 5.648969, 9.990051], [2.82456, 5.648959, 17.979706], [5.648976, 2.824503, 2.000388], [5.648988, 2.824493, 9.990043], [5.649, 2.824483, 17.979698], [2.824476, 1.1e-05, 5.989259], [2.824488, 1e-06, 13.978914], [3.6e-05, 2.824488, 5.989267], [4.8e-05, 2.824478, 13.978922], [6e-05, 2.824468, 21.968577], [1.157141, 1.67144, 23.59556], [1.157141, 1.67144, 31.794636], [1.157141, 1.67144, 39.993712], [3.981641, 1.153004, 24.44708], [3.981641, 1.153004, 32.646156], [3.981641, 1.153004, 40.845232], [3.981608, 1.153032, 0.42576], [1.667425, 4.495941, 23.59556], [1.667425, 4.495941, 31.794636], [1.667425, 4.495941, 39.993712], [4.491925, 3.977505, 24.44708], [4.491925, 3.977505, 32.646156], [4.491925, 3.977505, 40.845232], [4.491892, 3.977532, 0.42576], [0.536664, 0.153259, 26.071089], [0.536664, 0.153259, 34.270165], [0.536664, 0.153259, 42.469241], [2.287902, 2.97776, 26.071089], [2.287902, 2.97776, 34.270165], [2.287902, 2.97776, 42.469241], [1.157141, 1.67144, 28.546619], [1.157141, 1.67144, 36.745695], [1.157141, 1.67144, 44.944771], [3.981641, 1.153004, 27.695098], [3.981641, 1.153004, 35.894174], [3.981641, 1.153005, 44.09325], [1.667425, 4.495941, 28.546619], [1.667425, 4.495941, 36.745695], [1.667425, 4.495941, 44.944771], [4.491925, 3.977505, 27.695098], [4.491925, 3.977505, 35.894174], [4.491925, 3.977505, 44.09325], [5.112402, 5.495686, 21.971551], [5.112402, 5.495686, 30.170627], [5.112402, 5.495686, 38.369703], [5.112402, 5.495686, 46.568779], [3.361164, 2.671186, 30.170627], [3.361164, 2.671186, 38.369703], [3.361164, 2.671186, 46.568779], [3.3e-05, 5.648972, 24.02132], [3.3e-05, 5.648972, 32.220396], [3.3e-05, 5.648972, 40.419472], [2.824533, 2.824472, 24.02132], [2.824533, 2.824472, 32.220396], [2.824533, 2.824472, 40.419472], [2.8245, 2.8245, -0.0], [3.3e-05, 5.648973, 28.120858], [3.3e-05, 5.648972, 36.319934], [3.3e-05, 5.648972, 44.51901], [2.824533, 2.824472, 28.120858], [2.824533, 2.824472, 36.319934], [2.824533, 2.824473, 44.51901], [2.884035, 5.431582, 26.071089], [2.884035, 5.431582, 34.270165], [2.884035, 5.431582, 42.469241], [5.589531, 2.607082, 26.071089], [5.589531, 2.607082, 34.270165], [5.589531, 2.607082, 42.469241], [2.765031, 0.217362, 21.971551], [2.765031, 0.217362, 30.170627], [2.765031, 0.217362, 38.369703], [2.765031, 0.217362, 46.568779], [0.059535, 3.041863, 30.170627], [0.059535, 3.041863, 38.369703], [0.059535, 3.041863, 46.568779]]}, "structure_after_relaxing_A": {"symbols": ["O", "O", "O", "O", "O", "O", "O", "O", "O", "O", "O", "O", "O", "O", "O", "O", "O", "O", "O", "O", "O", "O", "O", "O", "O", "O", "O", "O", "O", "O", "O", "O", "O", "Ta", "Ta", "Ta", "Nb", "Nb", "Nb", "Nb", "Nb", "Nb", "Nb", "Nb", "K", "K", "K", "K", "K", "K", "K", "K", "K", "K", "K", "O", "O", "O", "O", "O", "O", "O", "O", "O", "O", "O", "O", "O", "O", "O", "O", "O", "O", "O", "O", "O", "O", "O", "O", "O", "O", "O", "O", "O", "O", "O", "O", "O", "O", "O", "O", "O", "O", "O", "Sc", "Sc", "Sc", "Sc", "Sc", "Sc", "Sc", "Sc", "Sc", "Sc", "Sc", "Sc", "Sc", "La", "La", "La", "La", "La", "La", "La", "La", "La", "La", "La", "La", "La"], "cell": [[5.649, 0.0, 0.0], [0.0, 5.649, 0.0], [3.3e-05, -2.8e-05, 48.618548]], "positions": [[1.270863, 1.471106, 48.17181], [1.411068, 1.411091, 7.989617], [1.409175, 1.387978, 15.958725], [4.237913, 1.411043, 7.9897], [4.237343, 1.390091, 16.000108], [1.46514, 4.390456, 48.165549], [1.411111, 4.237938, 7.98961], [1.404667, 4.213586, 15.957239], [4.237955, 4.23789, 7.989693], [4.231399, 4.214976, 15.999357], [0.136648, 5.659886, 1.936905], [0.000112, 5.648979, 9.985398], [0.061108, 5.62887, 17.971349], [2.702387, 2.831442, 2.066296], [2.824412, 2.824469, 9.987033], [2.741529, 2.807681, 17.97443], [1.378851, 1.402359, 4.037311], [1.412151, 1.412154, 11.984521], [1.429234, 1.367888, 20.131497], [4.220625, 1.405527, 3.958068], [4.2369, 1.412079, 11.984435], [4.202915, 1.371123, 19.864602], [1.374508, 4.245618, 4.036135], [1.412136, 4.236891, 11.98453], [1.466945, 4.285734, 20.13507], [4.219717, 4.247656, 3.958726], [4.236885, 4.236816, 11.984444], [4.24536, 4.219488, 19.874844], [5.625104, 0.00107, 5.995475], [5.648924, 5.648991, 13.983567], [2.825254, 2.825773, 6.012464], [2.824624, 2.824502, 13.981932], [3.043871, 2.722438, 21.879317], [-0.043145, 0.020898, 0.020539], [1.2e-05, 5.64899, 7.989655], [-0.000646, 5.73481, 15.976592], [2.824512, 2.82449, 7.989655], [2.812803, 2.913695, 15.97465], [0.124117, 5.648869, 4.040844], [1.8e-05, 5.648985, 11.984483], [-0.036367, 5.773638, 19.982132], [2.940972, 2.824146, 3.953723], [2.824518, 2.824485, 11.984483], [2.840079, 2.967003, 19.978316], [2.869678, 5.642261, 2.010823], [2.824548, 5.648969, 9.990051], [2.811136, 5.704742, 17.945901], [5.662391, 2.820232, 2.008646], [5.648988, 2.824493, 9.990043], [5.645388, 2.871867, 17.957406], [2.857129, 0.000277, 6.003274], [2.824488, 1e-06, 13.978914], [0.023378, 2.824659, 6.005888], [4.8e-05, 2.824478, 13.978922], [0.027901, 2.922075, 22.049743], [1.318199, 1.539979, 23.761814], [1.157141, 1.67144, 31.794636], [1.15516, 1.671668, 39.994961], [4.039342, 1.143734, 24.302623], [3.981641, 1.153004, 32.646156], [3.979556, 1.153456, 40.845749], [4.167281, 1.277117, -0.006297], [1.800018, 4.551395, 23.708153], [1.667425, 4.495941, 31.794636], [1.666051, 4.497055, 39.993452], [4.494043, 3.999862, 24.495682], [4.491925, 3.977505, 32.646156], [4.489924, 3.978216, 40.847425], [4.398715, 4.15494, -0.008061], [0.525717, 0.119959, 26.092506], [0.536664, 0.153259, 34.270165], [0.522701, 0.150524, 42.455454], [2.318139, 2.97454, 26.085995], [2.287902, 2.97776, 34.270165], [2.29222, 2.977463, 42.45219], [1.172491, 1.667477, 28.545881], [1.157141, 1.67144, 36.745695], [1.100813, 1.712764, 44.879139], [3.997488, 1.154594, 27.678634], [3.981641, 1.153004, 35.894174], [3.942442, 1.111223, 44.132757], [1.679794, 4.492221, 28.55538], [1.667425, 4.495941, 36.745695], [1.71322, 4.544166, 44.876881], [4.51672, 3.962759, 27.709577], [4.491925, 3.977505, 35.894174], [4.525456, 3.936647, 44.145002], [5.32942, 5.620848, 21.895773], [5.114842, 5.497209, 30.174887], [5.112402, 5.495686, 38.369703], [5.2261, 5.564683, 46.543034], [3.369503, 2.666715, 30.176045], [3.361164, 2.671186, 38.369703], [3.250025, 2.705755, 46.517663], [0.072901, 5.604537, 24.056389], [3.3e-05, 5.648972, 32.220396], [-0.005523, 5.648869, 40.408726], [2.823292, 2.826801, 24.065683], [2.824533, 2.824472, 32.220396], [2.825689, 2.824486, 40.409632], [2.829227, 2.858816, -0.013402], [0.007885, 5.643363, 28.125399], [3.3e-05, 5.648972, 36.319934], [0.017859, 5.639296, 44.48957], [2.844579, 2.828391, 28.127731], [2.824533, 2.824472, 36.319934], [2.795604, 2.817543, 44.496598], [2.902283, 5.449945, 26.038447], [2.884035, 5.431582, 34.270165], [2.874402, 5.42664, 42.463029], [5.618177, 2.60247, 26.065549], [5.589531, 2.607082, 34.270165], [5.590677, 2.601868, 42.466068], [2.802681, 0.229376, 22.148077], [2.767803, 0.217494, 30.170036], [2.765031, 0.217362, 38.369703], [2.805079, 0.173965, 46.543502], [0.067598, 3.041295, 30.162454], [0.059535, 3.041863, 38.369703], [-0.023439, 2.972875, 46.552202]]}}, "run_times": ["r²SCAN relaxation of a strained layer in the DFT code, 4 runs (20 atoms): 31 to 62 s each on 16 vCPUs (AMD EPYC, Intel Xeon).", "r²SCAN bands and permittivity of a strained layer in the DFT code, 2 runs (20 atoms): 63 to 65 s each on 16 vCPUs (AMD EPYC).", "r²SCAN, HSE06, dielectric-dependent hybrid and spin–orbit levels of a strained layer in the DFT code, 2 runs (20 atoms): 105 to 180 s each on 16 vCPUs (AMD EPYC).", "r²SCAN relaxation of the superlattice (120 atoms): 467 s on 16 vCPUs (Intel Xeon)."]}